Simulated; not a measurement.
{"formula": "Ga4NbO8", "space_group": "C2/m", "property": "electronic permittivity and Born charges", "method": {"name": "HSE06 perturbation theory, with the ions held, on the structure from r²SCAN, in its magnetic order and averaged over that order's domains", "program": "dft", "known_error": "In our tests of HSE06 on 15 magnetic insulators, beside four in which it gave no value or didn't finish, the electronic permittivity was typically 6% from the measured one, and no crystal's mean error was much over 10%, except in two compounds of Eu, whose values were 20 and 51% too high, but no tested crystal had a moment on a 4d or 5d metal."}, "notes": ["The indices and the reflectance, at normal incidence, hold well below the gap and above the vibrations, and the polarisability is by Clausius and Mossotti's relation. A single permittivity is a mean over directions, and the single index and the reflectance follow from the mean electronic permittivity. The principal indices are listed lowest first, and the birefringence is their spread.", "Tensors have x along a and y in the plane of a and b, and a Born tensor is that of the atom at its site's listed position, with a row for each direction of the field. An element's sites are numbered in the structure's order.", "The structure's stability wasn't tested in HSE06.", "The remaining notes are on the crystal's structure and ground state.", "r²SCAN can choose the wrong magnetic order, or give one to a crystal that really has none."], "caution": "Some of these results are doubtful; see the notes after them.", "values": {"electronic_permittivity": 4.34, "refractive_index": 2.08, "principal_refractive_indices": [1.882, 1.992, 2.347], "birefringence": 0.466, "reflectance_below_the_gap": 0.123, "electronic_polarisability_Å3_per_formula_unit": 18.8, "electronic_permittivity_tensor": [[3.56, 0, -0.08], [0, 5.51, 0], [-0.08, 0, 3.95]], "born_charges_e": [{"site": "Ga1", "mean": 3.51, "tensor": [[3.46, 0, 0.04], [0, 3.44, 0], [-0.05, 0, 3.63]]}, {"site": "Ga2", "mean": 2.94, "tensor": [[3.02, 0, -0.41], [0, 2.88, 0], [-0.03, 0, 2.93]]}, {"site": "Nb", "mean": 4.84, "tensor": [[3.26, 0, 1.03], [0, 5.25, 0], [0.55, 0, 6.0]]}, {"site": "O1", "mean": -2.08, "tensor": [[-2.64, 0, 0.41], [0, -2.25, 0], [0.14, 0, -1.34]]}, {"site": "O2", "mean": -2.44, "tensor": [[-1.63, 0, -1.0], [0, -2.05, 0], [-0.93, 0, -3.63]]}, {"site": "O3", "mean": -2.23, "tensor": [[-2.12, 0, -0.19], [0, -2.0, 0], [-0.21, 0, -2.56]]}, {"site": "O4", "mean": -2.13, "tensor": [[-1.72, 0, 0.64], [0, -2.64, 0], [0.8, 0, -2.02]]}]}, "structure": {"cell": {"a": 12.413, "b": 3.01, "c": 9.788, "beta": 125.24}, "sites": [["Ga", "4i", 0.2364, 0, 0.6282], ["Ga", "4i", 0.4603, 0, 0.2903], ["Nb", "2a", 0, 0, 0], ["O", "4i", 0.1057, 0, 0.6777], ["O", "4i", 0.1705, 0, 0.2242], ["O", "4i", 0.3551, 0, 0.5445], ["O", "4i", 0.4372, 0, 0.0889]], "relaxed_in": "r²SCAN", "starting_structure": "a calculated one, made by putting other elements into a structure from the Materials Project or the Crystallography Open Database and relaxing it with the learned potential PET-OMat"}, "ground_state": {"method": "r²SCAN", "program": "dft", "energy_above_hull_meV_per_atom": 32, "magnetic_order": "antiferromagnetic"}, "notes_on_the_results": {"notes": ["Where the gap without exact exchange is narrow or closed, as it is here, HSE06's electronic permittivity can be far off.", "The remaining notes are on the crystal's structure and ground state.", "In r²SCAN, a gap as narrow as this crystal's is often half the real one, or less."]}, "run_times": {"this_property": ["HSE06 single point (26 atoms, 36 k-points, spin-polarised): 71 s on 16 vCPUs (AMD EPYC).", "HSE06 DFPT permittivity and Born charges with their ground state, 2 runs (26 atoms, spin-polarised): 37 min (36 k-points) and 3.4 h (120 k-points) on 32 vCPUs.", "PBEsol+U single point, 3 runs (26 atoms, spin-polarised): from 8 s (40 k-points) to 26 s (140 k-points) on 16 vCPUs (AMD EPYC), summing to 46 s.", "PBEsol+U search for the lowest filling of the orbitals (26 atoms, 12 k-points, spin-polarised, light settings): 69 s on 4 vCPUs (AMD EPYC).", "PBEsol+U single point with band energies, 3 runs (26 atoms, 140 k-points, spin-polarised): from 23 s (bands at 29 k-points) to 58 s (bands at 144 k-points) on 16 vCPUs (AMD EPYC), summing to 1.8 min.", "PBEsol+U DFPT permittivity and Born charges with their ground state, 2 runs (26 atoms, spin-polarised): 3.5 min (36 k-points) and 6.3 min (60 k-points, 96-point k-mesh for the field's response in a reduced basis) on 16 vCPUs (AMD EPYC).", "Together these used 131 vCPU-hours."]}}